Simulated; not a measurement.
{"formula": "ScPtP", "space_group": "P2_1/m", "property": "plasma frequency and Fermi velocity", "method": {"name": "r²SCAN", "program": "The DFT code and BoltzTraP2 26.3.1", "known_error": "In our tests on 28 metals, its plasma frequencies missed the measured ones by 13% in the median and were mostly too high, most of all in the magnets Fe and FeSn, at 1.7 and 2.6 times the measured."}, "notes": ["BoltzTraP2 interpolated the bands from 4114 irreducible k-points. The sums over the Fermi surface are at 300 K, without spin–orbit coupling. The plasma frequency is Drude's, unscreened. All electrons are taken to have one mean free path λ, which isn't calculated. Correlations that make electrons heavier are left out."], "caution": "The crystal's structure or ground state is in some doubt; see the notes after the results.", "values": {"plasma_frequency_eV": 1.86, "rms_fermi_velocity_1e5_m_per_s": 3.37, "resistivity_times_mean_free_path_1e-16_ohm_m2": 50.0, "lowest_plasma_frequency_eV": 1.42, "highest_plasma_frequency_eV": 2.48, "resistivity_times_mean_free_path_along_best_axis_1e-16_ohm_m2": 29.0, "resistivity_times_mean_free_path_along_worst_axis_1e-16_ohm_m2": 80.6}, "structure": {"cell": {"a": 6.542, "b": 3.876, "c": 11.172, "beta": 90.2}, "sites": [["Sc", "2e", 0.0305, 0.25, 0.2105], ["Sc", "2e", 0.5325, 0.25, 0.1192], ["Sc", "2e", 0.6562, 0.25, 0.4194], ["Pt", "2e", 0.0126, 0.25, 0.595], ["Pt", "2e", 0.1553, 0.25, 0.9573], ["Pt", "2e", 0.6257, 0.25, 0.7079], ["P", "2e", 0.251, 0.25, 0.4177], ["P", "2e", 0.2646, 0.25, 0.7509], ["P", "2e", 0.7501, 0.25, 0.9153]], "relaxed_in": "r²SCAN", "starting_structure": "a calculated one from the Alexandria database"}, "ground_state": {"method": "r²SCAN", "program": "dft", "energy_above_hull_meV_per_atom": 8, "magnetic_order": "none"}, "notes_on_the_results": {"notes": ["The plasma frequency is 2.48 eV along b, 1.51 at 2° from the normal to the ab plane and 1.42 at 2° from a, with a root mean square of 1.86. On their own k-mesh, these sums have 0.18 states per eV and atom at the Fermi level.", "The resistivity times λ is 29.0 × 10⁻¹⁶ Ω m² along b, 75.6 at 23° from [101] and 80.6 at 6° from [10−1], with a harmonic mean of 50.0.", "The remaining notes are on the crystal's structure and ground state.", "The crystal lies 8 meV per atom above another structure of this formula, one from the Materials Project in space group Pnma."]}, "run_times": {"this_property": ["r²SCAN single point with band energies, 13 runs (18 atoms, 150 k-points): from 13 s (bands at 72 k-points) to 88 s (bands at 320 k-points) on 16 vCPUs, summing to 8.8 min.", "BoltzTraP2, band interpolation and Boltzmann transport, 4 runs (18 atoms): from 3 s (6 bands, 72 irreducible k-points) to 11 s (7 bands, 1,458 irreducible k-points) on 4 vCPUs (AMD EPYC), summing to 21 s.", "BoltzTraP2, band interpolation and Boltzmann transport (18 atoms, 7 bands, 4,114 irreducible k-points): 39 s on 32 vCPUs (AMD EPYC).", "Together these used 2.7 vCPU-hours."]}}